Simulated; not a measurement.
{"formula": "Cu2ZnGeS4", "space_group": "I-42m", "property": "surface energy and band edges", "of": {"face": "(0 0 1)", "termination": "half a plane of Cu, with 2 S at 1.31 Å beneath it as cut"}, "method": {"name": "r²SCAN on a slab, with HSE06 for the band edges that are marked so", "program": "dft", "known_error": "In our tests on ten faces, ionisation energies were on average 0.4 eV off in HSE06 and 0.8 in r²SCAN, and up to 1.1 and 1.7 too low (MgO), and seven faces' affinities 0.3 and 0.4 eV off on average, and up to 0.9 and 1.2; the surface energy is untested."}, "notes": ["The cut leaves half of one plane on each side, and a face that ends in a whole plane can have very different values.", "The cut breaks 14.3 Cu–S (2.28 Å) bonds per nm², for the two new faces together.", "The slab is bare and stoichiometric. A learned potential (PET-OMat) chose its cut and starting positions, from which r²SCAN relaxed it, with its middle held. A reconstruction may have been missed.", "The remaining notes are on the crystal's structure and ground state.", "r²SCAN puts Cu's and Ag's filled d levels too high, so such a compound's gap is typically 0.6 to 1.1 eV too narrow, and can close."], "values": {"surface_energy_J_per_m2": 0.49, "ionisation_energy_eV": 4.76, "electron_affinity_eV": 3.98, "ionisation_energy_hse06_eV": 5.3, "electron_affinity_hse06_eV": 3.66, "gap_at_face_eV": 0.78, "tensile_surface_stress_averaged_over_directions_N_per_m": -0.2, "outer_atoms_move_out_from_slab_middle_A": {"Cu": -0.98}}, "structure": {"cell": {"a": 5.28, "c": 10.626}, "sites": [["Cu", "4d", 0, 0.5, 0.25], ["Zn", "2a", 0, 0, 0], ["Ge", "2b", 0, 0, 0.5], ["S", "8i", 0.2422, 0.2422, 0.373]], "relaxed_in": "r²SCAN", "starting_structure": "a calculated one from the Materials Project", "slab": {"atoms": 32, "thickness_A": 21.3, "surface_cell": {"a": 5.28, "b": 5.28, "gamma": 90.0}}}, "ground_state": {"method": "r²SCAN", "program": "dft", "energy_above_hull_meV_per_atom": 0, "magnetic_order": "none"}, "run_times": {"this_property": ["The learned potential PET-OMat, screening and relaxations of candidate slabs, 4 runs (at most 128 atoms): from 41 s (1 face) to 3.8 min (13 faces) on 16 vCPUs (AMD EPYC), summing to 6.0 min.", "r²SCAN relaxation in a fixed cell, 8 runs (cell with vacuum): from 45 s (24 atoms, 25 k-points, 4 steps) to 18 min (80 atoms, 12 k-points, 4 steps) on 16 vCPUs (AMD EPYC), summing to 45 min.", "r²SCAN single point, 9 runs: from 11 s (8 atoms, 252 k-points) to 1.7 min (8 atoms, 1,584 k-points) on 4 vCPUs (AMD EPYC), summing to 5.3 min.", "r²SCAN single point, 16 runs: from 16 s (16 atoms, 120 k-points) to 7.0 min (80 atoms, 15 k-points, cell with vacuum) on 16 vCPUs, summing to 34 min.", "r²SCAN single point (80 atoms, 54 k-points, cell with vacuum): 6.7 min on 32 vCPUs (AMD EPYC).", "r²SCAN single point with band energies, 4 runs (cell with vacuum): from 75 s (32 atoms, 36 k-points, bands at 28 k-points) to 15 min (80 atoms, 18 k-points, bands at 18 k-points) on 16 vCPUs, summing to 32 min.", "r²SCAN single point with band energies, 2 runs (8 atoms, bands at 1 k-point): 4 s (5×5×5 k-mesh) and 4 s (147 k-points) on 4 vCPUs (AMD EPYC).", "HSE06 single point with band energies (8 atoms, 5×5×5 k-mesh, bands at 1 k-point): 34 s on 16 vCPUs (AMD EPYC).", "HSE06 single point, 3 runs (cell with vacuum): from 3.8 min (24 atoms, 9 k-points) to 20 min (48 atoms, 6 k-points) on 16 vCPUs (AMD EPYC), summing to 29 min.", "HSE06 single point, unfinished (48 atoms, 8 k-points, cell with vacuum): 5.0 h on 16 vCPUs (AMD EPYC).", "Together these used 123 vCPU-hours.", "These runs were for 6 cuts of its faces together."]}}